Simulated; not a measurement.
{"formula": "Rb2Cd(SeO3)2", "space_group": "R-3m", "property": "point defect", "of": {"defect": "In on Cd's site"}, "method": {"name": "r²SCAN supercell at one k-point, searched from several starting structures in PBEsol, corrected for its size, and set against HSE06's band edges", "program": "VASP 6.6.1, with our DFT code for the band edges and the permittivity, and pydefect 0.10.1 for the correction"}, "notes": ["Charges from +1 to −1 were calculated, in a supercell of 66 atoms whose images lie 11.0 Å apart. There, at one mean-value k-point, away from Γ, VASP relaxed ten defect structures with PBEsol, and then, with r²SCAN, the best at each charge that the defect held. A relaxation stops, often at its first step in the second functional, once it is predicted to gain under 4 meV more in the first or 8 meV in the second, and that gain is counted. One that runs out of steps may have up to 50 meV left. The size correction (after Kumagai and Oba) uses a static permittivity of 5.0 to 9.0 by axis.", "The remaining notes are on the crystal's structure and ground state.", "The gap in r²SCAN is typically 20 to 30% too narrow, by our tests."], "caution": "Some of these results are doubtful; see the notes after them.", "values": {"host_band_gap_eV": 5.45, "stable_charges": [1, -1], "transition_levels": [{"charges": "+1/-1", "above_valence_band_eV": 3.98, "below_conduction_band_eV": 1.46}], "formation_energy_with_fermi_level_at_valence_band_top_eV": {"+1": -2.49, "0": 1.93, "-1": 5.47}, "formation_energy_with_fermi_level_in_mid_gap_eV": 0.23, "growth_for_these_energies": {"favours_the_defect": "most", "chemical_potentials_from_elements_at_0_K_eV": {"In": -2.42, "Cd": -1.63}, "in_equilibrium_with": ["elemental Se", "solid Rb₂SeO₃ (structure by analogy)", "solid In₂O₃ from the Materials Project", "solid RbIn(SeO₃)₂"]}, "capture_of_a_carrier": {"charge_before": -1, "captures": "hole", "zero_phonon_line_eV": 3.55, "relaxation_energy_eV": 1.58, "mean_phonon_energy_meV": 36, "huang_rhys_factor": 43.2, "classical_barrier_to_nonradiative_capture_eV": 0.61, "emission_peak_if_radiative_eV": 1.97, "emission_width_at_300_K_eV": 0.72}}, "structure": {"cell": {"a": 5.756, "c": 19.718}, "sites": [["Rb", "6c", 0, 0, 0.1968], ["Cd", "3a", 0, 0, 0], ["Se", "6c", 0, 0, 0.3732], ["O", "18h", 0.1546, 0.8454, 0.5903]], "relaxed_in": "r²SCAN", "starting_structure": "a measured one from the Crystallography Open Database"}, "ground_state": {"method": "r²SCAN", "program": "our DFT code", "energy_above_hull_meV_per_atom": 0, "magnetic_order": "none"}, "notes_on_the_results": {"notes": ["Aligned by the mean electrostatic potential, HSE06's valence-band top lies 0.63 eV below r²SCAN's, and its conduction-band bottom 0.37 eV above r²SCAN's, whose gap is 4.44 eV with the supercell's settings. Unless it is said below, a deep level stays put while those edges move, so its depth changes by that edge's shift.", "The level (+1/−1) takes more than one electron at once (negative U), and there the charge 0 lies 0.44 eV higher.", "At a charge of +1, it has 6 O at 2.19 Å, where Cd had 6 O at 2.33 Å. At a charge of −1, it has 6 O at 2.49 to 2.98 Å, where Cd had 6 O at 2.33 Å, and one O atom has moved 0.8 Å away from the defect's site.", "At a charge of −1 the defect can capture a hole from the valence-band top, which frees 3.55 eV. The atoms then move, by 5.7 amu^½ Å in mass-weighted distance, and give 1.58 eV to phonons, so the emission peaks at 1.97 eV. Of that relaxation, 0.36 eV is the correction for the cell's size, mostly for the ions' polarisation beyond it. The motion and its forces are only those within the cell. By the forces that set off that motion, the phonons' mean energy is 36 meV, and so the Huang–Rhys factor is 43. That makes the band 0.57 eV wide at half its height in the cold, and 0.72 eV at 300 K. The two states' parabolas cross 0.61 eV up, which is the classical barrier to capture without light. Any error in HSE06's gap passes into these energies. This capture is at the level (0/−1), 3.55 eV above the valence-band top and 1.90 eV below the conduction-band bottom. That isn't among the levels above, since the state at a charge of 0 misses being stable by 0.44 eV where it comes nearest. In that state, with one unpaired electron and 46% of the atoms' spin on one In, it has 6 O at 2.37 Å, where Cd had 6 O at 2.33 Å. Stiff modes rule the phonons' mean energy, so the Huang–Rhys factor is a lower bound. The hole is taken from its band's edge, though by this method it first traps itself in this crystal, by 0.88 eV, which would lower the zero-phonon line by as much. In our tests in GaN, this method's emission peaks were 0.15 to 0.9 eV too low.", "O₂ is taken as no richer than at 1000 K and 1 bar, and all else is at 0 K. With the Fermi level less than 2.49 eV above the valence-band top its energy is below zero, so it would form until it had pushed the Fermi level back.", "Only the nearest neighbours are listed, so longer bonds may be left out. HSE06 often makes so wide a gap too narrow, by a few tenths of an eV or, in the widest, by over 2 eV, so levels may lie further from one edge or both than is given, and one just inside the true gap may be missed. The edges' error also passes into the formation energies of charged states, and of those with a shallow or localised carrier."], "on_the_method": {"known_error": "Twenty donors' levels were 0.15 eV from measured ones on average, but the seven deeper than 0.1 eV were 0.4 off and the worst 1.4; formation energies were 0.5 eV off for Schottky and Frenkel pairs, nearly all in halides, and a like calculation of neutral oxygen vacancies was 0.8 eV off."}}, "run_times": {"this_property": ["Our DFT code, r²SCAN single point (11 atoms, 4×4×4 k-mesh): 9 s on 4 vCPUs (Intel Xeon).", "Our DFT code, HSE06 single point with band energies (11 atoms, 36 k-points, bands at 3 k-points): 24 s on 16 vCPUs (Intel Xeon).", "Our DFT code, r²SCAN single point with band energies (11 atoms, 108 k-points, bands at 4 k-points): 11 s on 4 vCPUs (Intel Xeon).", "Our DFT code, r²SCAN DFPT Γ-point phonons, permittivity and Born charges with their ground state (11 atoms, 4×4×4 k-mesh, further k-points of its own for the field's response): 36 s on 16 vCPUs (Intel Xeon).", "pydefect, finite-size charge corrections, 10 runs: 2 to 3 s each on 4 vCPUs (AMD EPYC), summing to 24 s.", "Its runs, timed or not, include those on the perfect crystal, and any on an element, but not those behind its hull of competing phases."]}}